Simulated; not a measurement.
{"formula": "Ni5RhGa2", "space_group": "Pbam", "property": "electric field gradients and quadrupole couplings", "method": {"name": "r²SCAN", "program": "our DFT code", "known_error": "In our tests on 74 crystals, none a known magnet or with a U, 83 quadrupole couplings lay typically 10% from the measured ones, but small ones can be far off, and in four salts with nearly degenerate d orbitals Fe's Mössbauer splittings were mostly 1.6 to 3 times too large."}, "notes": ["The gradients are for atoms at rest. Vzz is the tensor's principal value of largest size. A coupling is the size of eQVzz/h, for the isotope's tabulated quadrupole moment Q (Stone, IAEA, INDC(NDS)-0833, 2021). A site's number counts its element's sites in the structure's order.", "The gradients are those of the magnetic state, whose order, uneven filling of the orbitals or slight distortion can give a site a gradient or an asymmetry that the structure's symmetry forbids. Where it makes a site's atoms differ, the largest is given. An NQR line leaves out the hyperfine field of that order, which would split it.", "The remaining notes are on the crystal's structure and ground state.", "r²SCAN can give a metal moments that are too large, or that the real one lacks, and can choose the wrong order."], "caution": "Some of these results are doubtful; see the notes after them.", "structure": {"cell": {"a": 5.139, "b": 10.252, "c": 3.531}, "sites": [["Ni", "2a", 0, 0, 0], ["Ni", "4g", 0.0177, 0.2466, 0], ["Ni", "4h", 0.2331, 0.8707, 0.5], ["Rh", "2c", 0, 0.5, 0], ["Ga", "4h", 0.2451, 0.6271, 0.5]], "relaxed_in": "r²SCAN", "starting_structure": "a calculated one from the Alexandria database"}, "values": {"sites": {"Ni1": {"Vzz_1e21_V_per_m2": 2.04, "asymmetry": 0.98, "isotope": "61Ni", "quadrupole_coupling_size_MHz": 7.99, "highest_NQR_line_MHz": 4.59}, "Ni2": {"Vzz_1e21_V_per_m2": -1.74, "asymmetry": 0.26, "isotope": "61Ni", "quadrupole_coupling_size_MHz": 6.81, "highest_NQR_line_MHz": 3.44}, "Ni3": {"Vzz_1e21_V_per_m2": 1.6, "asymmetry": 0.54, "isotope": "61Ni", "quadrupole_coupling_size_MHz": 6.28, "highest_NQR_line_MHz": 3.29}, "Rh": {"Vzz_1e21_V_per_m2": -6.59, "asymmetry": 0.33}, "Ga": {"Vzz_1e21_V_per_m2": 1.78, "asymmetry": 0.44, "Vzz_axis": "at 89° to its shortest bond (to Ni)", "isotope": "69Ga", "quadrupole_coupling_size_MHz": 7.37, "highest_NQR_line_MHz": 3.8}}}, "ground_state": {"method": "r²SCAN", "program": "our DFT code", "energy_above_hull_meV_per_atom": 47, "magnetic_order": "ferromagnetic"}, "notes_on_the_results": {"notes": ["By Löwdin's projections, Ga's p orbital along the axis of Vzz holds 0.86 electrons, and the two across it 0.84 each on average. These counts move charge from anions to cations, so they compare only between sites with like neighbours, and to about 0.03 electron. In our tests an imbalance of under 0.2 electron followed the gradient poorly.", "The gradient at Ni1, Ni2 and Ni3 is less sure than the known error says. In our repeats of gradients over 0.3 × 10²¹ V/m² that passed our other checks, our DFT code's and VASP's sizes differed by over a quarter at 17 of 48 sites of Ni and 12 of 44 of Ir, against 4% of all others.", "At Ni1, Ni2, Ni3 and Rh, a coarser mesh of k-points may change the gradient by up to a quarter, or by 0.04 × 10²¹ V/m² where it is small.", "Where the asymmetry is near 1, Vzz's sign and axis say little."]}, "run_times": {"this_property": ["Our DFT code, r²SCAN single point with electric field gradients, 2 runs (16 atoms, spin-polarised): 47 s (480 k-points) and 63 s (1,000 k-points) on 16 vCPUs (AMD EPYC).", "Our DFT code, r²SCAN single point (16 atoms, 480 k-points, spin-polarised): 66 s on 16 vCPUs (AMD EPYC).", "Together these used 47 vCPU-minutes."]}}